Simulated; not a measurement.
{"material": "Pm-3m ScAl₃(100) on P4/mmm BaNb₄O₆(001)", "family": "joints between two conductors", "design": {"substrate": "BaNb4O6", "film": "ScAl3", "fit": 1}, "method": "One abrupt interface between two stoichiometric slabs in vacuum, at 0 K, with the film strained to the substrate. Indices are on the axes of each space group's standard setting. Each crystal was relaxed beforehand in r²SCAN+rVV10 in VASP. The learned potential PET-MAD ranked its faces and endings, and with D3 chose the arrangement, and but for magnetic metals and some other magnets set the film's thinning and inner displacements and each slab's far face, which DFT holds as they are. r²SCAN+rVV10 in our DFT code (PAW, 480 eV, dipole correction) relaxed up to 6 Å on each side of the interface, and the same atoms of each slab alone, for up to three pairs of endings. The values are those of the pair with the highest work of separation less the cost of its two cuts, which is the potential's less what the bare slabs gain in DFT.", "check_against_measurements": {"summary": "The works were compared with published values for 30 pairs. The 6 pairs of solid elements, whose values rest on estimated surface energies, were 0.27 J/m² off (root mean square), but the 24 of a metal on a carbide, nitride or boride, mostly measured as liquid drops and then raised by 28% (the median by which the solid metals' calculated surface energies exceed their liquids' measured surface tensions), were 1.3 J/m² too high on average, and their differences hardly beat predicting none (1.15 against 1.26 J/m²). The work functions of 41 faces, nearly all of elements, were 0.31 eV off, and 0.11 eV too low on average. Works between other compounds, and the distance, are unchecked. About a fifth of the library was added after this comparison: most of its magnets, ordered alloys and semimetals, every crystal of over 24 atoms, and those with Pr, Nd or a noble gas.", "properties": {"work of separation": {"bar": "missed, with an error in a change of 1.18 J/m², against a bar of 0.45 and 1.44 for predicting no change", "least_change_taken_as_resolved": "1.45 J/m²"}, "contact potential": {"bar": "missed, with an error in a change of 0.41 eV, against a bar of 0.30 and 0.82 for predicting no change", "least_change_taken_as_resolved": "0.45 eV"}}}, "warnings": ["Nothing tests how far the two crystals would react in time, or whether this interface could be grown. Other faces, endings or oxygen contents can give very different values."], "substrate": {"formula": "BaNb4O6", "space_group": "P4/mmm", "lattice_lengths_A": [4.181, 4.181, 8.195], "face": "(001)", "cells_in_the_ending": 1, "outer_planes_before_relaxing": "NbO₂, Nb₂O at 2.1 Å", "on_the_relaxed_bare_face": "each element's outermost atom lies at a depth of 0.0 Å for O, 0.1 Å for Nb and 6.2 Å for Ba", "bare_work_function_eV": 3.14}, "film": {"formula": "ScAl3", "space_group": "Pm-3m", "lattice_lengths_A": [4.079, 4.079, 4.079], "face": "(100)", "cells_in_the_ending": 1, "outer_planes_before_relaxing": "Al₂, ScAl at 2.0 Å", "on_the_relaxed_bare_face": "each element's outermost atom lies at a depth of 0.0 Å for Al and 2.1 Å for Sc", "note": "The lattice lengths are the unstrained crystal's, and the bare levels the strained film's.", "bare_work_function_eV": 4.49}, "fit": "1 cell of ScAl₃(100) on 1 of BaNb₄O₆(001), with [001] along [100], in 17.5 Å² and 34 atoms; the film is strained by +2.5% and +2.5% in the plane and −1.4% along its normal", "values": {"work_of_separation_J_per_m2": 2.04, "shortest_distance_across_A": 1.87, "contact_potential_eV": 1.35}, "standard_errors": {}, "definitions": {"work_of_separation_J_per_m2": "The energy to part the interface into two relaxed slabs, with the film still strained.", "shortest_distance_across_A": "The shortest distance between an atom of the substrate and one of the film.", "contact_potential_eV": "The film's work function less the substrate's, on the bare faces that join."}, "search": ["the learned potential PET-MAD, with D3's dispersion, relaxed 32 placings of 4 pairs of endings, and has a work of separation of 2.46 J/m² for this one", "BaNb₄O₆ ends, before relaxing and in one cell of its face, in NbO₂, Nb₂O at 2.1 Å", "ScAl₃ ends, before relaxing and in one cell of its face, in Al₂, ScAl at 2.0 Å"], "other_endings": ["in the same DFT with ScAl₃ ending in ScAl, Al₂ at 2.0 Å, which ranks 0.18 J/m² behind: contact potential +0.69 eV and work of separation 1.83 J/m², with a bare work function of 3.84 eV for ScAl₃ and Al–O nearest across (its joined cell's furthest atom, of Al, moved 0.09 Å)", "in the same DFT with BaNb₄O₆ ending in BaO, NbO₂ at 2.0 Å and ScAl₃ ending in ScAl, Al₂ at 2.0 Å, which ranks 0.37 J/m² behind: contact potential +2.70 eV and work of separation 1.64 J/m², with a bare work function of 1.14 eV for BaNb₄O₆, a bare work function of 3.84 eV for ScAl₃ and Sc–O nearest across (its joined cell's furthest atom, of Sc, moved 0.46 Å)"], "bonding": "shortest distance across 1.87 Å (Al–O, the film's atom first); contacts within 1.17 times their covalent radii and 0.7 Å of both atoms' shortest: Al–O 11.4 per nm² at 1.87 Å", "structure": {"cell_A": [[4.181, 0.0, 0.0], [0.0, 4.181, 0.0], [0.0, 0.0, 40.32]], "symbols": "Ba O O O Nb Nb Nb O Nb O O Ba O O O Nb Nb Nb O Nb O O Sc Al Al Al Sc Al Al Al Sc Al Al Al", "substrate_atoms": 22, "positions_from_the_learned_potential_A": [[0.0, 0.0, 7.21], [2.09, 2.09, 7.1], [4.18, 2.09, 9.04], [2.09, 4.18, 9.04], [2.09, 2.09, 9.14], [4.18, 2.09, 11.18], [2.09, 0.0, 11.18], [4.18, 4.18, 11.15], [2.09, 2.09, 13.19], [0.0, 2.09, 13.28], [2.09, 0.0, 13.28], [0.0, 0.0, 15.27], [2.09, 2.09, 15.27], [0.0, 2.09, 17.26], [2.09, 4.18, 17.26], [2.09, 2.09, 17.34], [4.18, 2.09, 19.35], [2.09, 4.18, 19.35], [4.18, 4.18, 19.4], [2.09, 2.09, 21.43], [0.0, 2.09, 21.49], [2.09, 4.18, 21.49], [2.1, 2.1, 33.22], [0.01, 0.01, 33.22], [0.01, 2.1, 31.24], [2.1, 0.01, 31.24], [2.1, 2.09, 29.19], [0.01, 0.01, 29.2], [0.01, 2.1, 27.2], [2.1, 0.0, 27.2], [2.1, 2.09, 25.23], [0.01, 0.01, 25.2], [0.01, 2.1, 23.36], [2.1, 0.0, 23.36]], "relaxed_positions_A": [[0.0, 0.0, 7.21], [2.09, 2.09, 7.1], [4.18, 2.09, 9.04], [2.09, 4.18, 9.04], [2.09, 2.09, 9.14], [4.18, 2.09, 11.18], [2.09, 0.0, 11.18], [4.18, 4.18, 11.15], [2.09, 2.09, 13.19], [0.0, 2.09, 13.28], [2.09, 0.0, 13.28], [0.0, 0.0, 15.27], [2.09, 2.09, 15.27], [-0.0, 2.09, 17.27], [2.09, 4.18, 17.27], [2.09, 2.09, 17.36], [4.18, 2.09, 19.36], [2.09, 4.18, 19.36], [4.18, 4.18, 19.42], [2.09, 2.09, 21.42], [0.0, 2.09, 21.48], [2.09, 4.18, 21.48], [2.09, 2.09, 33.26], [0.0, 0.0, 33.26], [0.0, 2.09, 31.28], [2.09, 0.0, 31.28], [2.09, 2.09, 29.23], [0.0, 0.0, 29.24], [0.0, 2.09, 27.24], [2.09, 0.0, 27.24], [2.09, 2.09, 25.19], [0.0, 0.0, 25.2], [0.0, 2.09, 23.34], [2.09, 0.0, 23.34]], "largest_force_eV_per_A": 0.013}, "run_times": ["structure search with the learned potential PET-MAD and D3 (34 atoms): 125 s on 16 vCPUs (AMD EPYC).", "r²SCAN+rVV10 relaxation of a slab in our DFT code, 7 runs (12 to 34 atoms): 14 to 49 s each on 16 vCPUs (AMD EPYC).", "r²SCAN+rVV10 single point of a slab in our DFT code, 7 runs (12 to 34 atoms): 5 to 39 s each on 16 vCPUs (AMD EPYC)."]}